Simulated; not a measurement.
{"formula": "RuIrGaAl", "space_group": "F-43m", "property": "Mössbauer parameters", "of": {"nucleus": "193Ir"}, "method": {"name": "r²SCAN", "program": "dft", "known_error": "In our tests its isomer shifts missed 7 measured ones by 0.12 mm/s on average, of a range of 2.5, but none was in an alloy."}, "notes": ["The parameters are for atoms at rest. They are calculated with harder PAW data than usual. Velocities are for the γ ray of 73 keV.", "The isomer shift is against Ir metal, from the density at the nucleus by a straight line that is fitted to the measured shifts of 7 sites. So few sites make the known error itself unsure, and five of them are complex ions, which we calculated in salts of our own choice.", "The values leave out spin–orbit coupling."], "structure": {"cell": {"a": 5.989}, "sites": [["Ru", "4a", 0, 0, 0], ["Ir", "4b", 0.5, 0.5, 0.5], ["Ga", "4c", 0.25, 0.25, 0.25], ["Al", "4d", 0.75, 0.75, 0.75]], "relaxed_in": "r²SCAN", "starting_structure": "a calculated one from the Alexandria database"}, "values": {"sites": {"Ir": {"isomer_shift_mm_per_s": -0.61, "quadrupole_splitting_mm_per_s": 0}}}, "ground_state": {"method": "r²SCAN", "program": "dft", "energy_above_hull_meV_per_atom": 9, "magnetic_order": "none"}, "notes_on_the_results": {"notes": ["By Löwdin's projections, Ir's d orbitals hold 8.16 electrons. These counts move charge from anions to cations, so they compare only between sites with like neighbours, and to about 0.03 electron."]}, "run_times": {"this_property": ["r²SCAN single point with electric field gradients, 2 runs (4 atoms, 800 eV cutoff): 28 s (19×19×19 k-mesh) and 47 s (26×26×26 k-mesh) on 4 vCPUs (AMD EPYC).", "r²SCAN single point (4 atoms, 16×16×16 k-mesh): 12 s on 4 vCPUs (AMD EPYC).", "Together these used 5.8 vCPU-minutes."]}}